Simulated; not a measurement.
{"formula": "Pb2GaAlS5", "space_group": "Cmc2_1", "property": "orbital make-up of the electronic states", "method": {"name": "r²SCAN, with Löwdin's projections of the states", "program": "our DFT code", "known_error": "In our tests on 61 crystals, our DFT code and VASP agreed within 0.05 eV on a centre and 1 point on a share nine times in ten, but another choice of orbitals often changes a share by 10 to 60% of itself, and typically moves a centre by 0.1 eV, or by 0.3 for an early metal's d and 0.7 for a metal's p."}, "notes": ["Our DFT code projects the states on free atoms' orbitals, made orthogonal by Löwdin's method, and our own script averages over energy, so counts and shares are approximate.", "A shell's centre is the mean energy of the middle 80% of its filled states, over all its element's atoms, and its marks are the means around their 10% and 90% points. Its count includes its share of the bonds, so a formally empty shell has one too.", "Energies are from the valence-band top, and states are counted down to −17 eV. A shell may have gaps between its marks, so its centre is a mean and needn't be a level. Weight in a distant band can pull a mark far out, and the centre too.", "The shares of the highest filled and the lowest empty state are means over any states that are degenerate with them. Those within 0.3 eV can differ, since a flatter band nearby can outweigh that state.", "The rest of the states lies in shells that aren't named, such as most elements' outer s, or in no orbital, as between the atoms.", "These states are calculated without spin–orbit coupling, which would split Pb 6p.", "The remaining notes are on the crystal's structure and ground state.", "Without spin–orbit coupling, the gap in r²SCAN of a compound of Pb, Bi or Po can be far wider than the real one, as it is in PbTe and Bi₂Te₃.", "With spin–orbit coupling a gap in r²SCAN is usually too narrow, so it needn't be nearer the real one than the gap without."], "structure": {"cell": {"a": 3.717, "b": 17.232, "c": 12.631}, "sites": [["Pb", "4a", 0, 0.1276, 0], ["Pb", "4a", 0, 0.1329, 0.3513], ["Ga", "4a", 0, 0.4403, 0.114], ["Al", "4a", 0, 0.2039, 0.7081], ["S", "4a", 0, 0.0548, 0.7216], ["S", "4a", 0, 0.294, 0.337], ["S", "4a", 0, 0.3097, 0.0772], ["S", "4a", 0, 0.3422, 0.693], ["S", "4a", 0, 0.4924, 0.4647]], "relaxed_in": "r²SCAN", "starting_structure": "a calculated one from the Alexandria database"}, "values": {"filled_shells": {"Pb 6s": {"electrons_per_atom": 1.9, "centre_eV": -7.14, "lower_mark_eV": -9.5, "upper_mark_eV": -1.7}, "Pb 6p": {"electrons_per_atom": 1.5, "centre_eV": null, "lower_mark_eV": null, "upper_mark_eV": -1.4}, "Ga 4s": {"electrons_per_atom": 1.0, "centre_eV": -7.96, "lower_mark_eV": -14.0, "upper_mark_eV": -4.7}, "Ga 4p": {"electrons_per_atom": 1.7, "centre_eV": null, "lower_mark_eV": null, "upper_mark_eV": -2.3}, "Al 3p": {"electrons_per_atom": 1.6, "centre_eV": null, "lower_mark_eV": null, "upper_mark_eV": -2.2}, "S 3p": {"electrons_per_atom": 4.7, "centre_eV": -2.71, "lower_mark_eV": -5.7, "upper_mark_eV": -1.1}}, "shares_within_0.3_eV_of_the_valence_band_top_percent": {"S 3p": 75, "Pb 6s": 18, "Pb 6p": 4, "Ga 4p": 1, "Al 3p": 1, "the rest": 2}, "shares_within_0.3_eV_of_the_conduction_band_bottom_percent": {"Pb 6p": 64, "S 3p": 15, "Al 3p": 2, "Pb 6s": 1, "Ga 4p": 1, "the rest": 18}, "shares_of_the_highest_filled_state_percent": {"S 3p": 72, "Pb 6s": 21, "Pb 6p": 2, "Ga 4p": 1, "Al 3p": 1, "the rest": 3}, "shares_of_the_lowest_empty_state_percent": {"Pb 6p": 61, "S 3p": 15, "Al 3p": 3, "Ga 4p": 1, "the rest": 21}}, "ground_state": {"method": "r²SCAN", "program": "our DFT code", "energy_above_hull_meV_per_atom": 50, "magnetic_order": "none"}, "notes_on_the_results": {"notes": ["Part of Pb 6p lies far down, among the s bands, which pull its lower mark down to −12.5 eV, and can pull its centre too, which comes out at −4.11 eV, so neither is given as a value.", "Part of Ga 4p lies far down, among the s bands, which pull its lower mark down to −13.2 eV, and can pull its centre too, which comes out at −6.76 eV, so neither is given as a value.", "Part of Al 3p lies far down, among the s bands, which pull its lower mark down to −13.4 eV, and can pull its centre too, which comes out at −7.06 eV, so neither is given as a value."]}, "run_times": {"this_property": ["Our DFT code, r²SCAN single point with density of states (18 atoms, 147 k-points, 1,125-point k-mesh for the density of states): 2.5 min on 16 vCPUs (Intel Xeon)."]}}